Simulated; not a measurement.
{"formula": "BaPt2InSn", "space_group": "P2_1/m", "property": "surface energy and work function", "of": {"face": "(0 1 0)", "termination": "BaPt2InSn, with BaPt2InSn at 2.36 Å beneath it as cut"}, "method": {"name": "r²SCAN on a slab", "program": "dft", "known_error": "In our r²SCAN tests, work functions were 0.2 eV too low on average and up to 0.7 (37 faces of 16 crystals), and five elements' mean surface energies within 21% of measurement; compounds' are untested."}, "notes": ["The surface stress is rough: in our test on one face of a metal, it went from 0.8 to 1.9 N/m with the mesh and the thickness.", "The cut breaks 11.6 Ba–Pt (3.53 to 3.69 Å), 7.7 Ba–Sn (3.59 to 3.77 Å), 3.9 Ba–In (3.57 Å), 3.9 Pt–In (2.76 Å), 3.9 Pt–Sn (2.70 Å), 1.9 In–In (3.36 Å) and 1.9 Pt–Pt (2.94 Å) bonds per nm², for the two new faces together.", "The slab is bare and stoichiometric. A learned potential (PET-OMat) chose its cut and starting positions, from which r²SCAN relaxed it. A reconstruction may have been missed, and no other thickness was tried.", "The values leave out spin–orbit coupling."], "values": {"surface_energy_J_per_m2": 0.8, "work_function_eV": 3.56, "tensile_surface_stress_averaged_over_directions_N_per_m": 1.4, "outer_atoms_move_out_from_slab_middle_A": {"Ba": -0.03, "Pt": -0.21, "In": -0.01, "Sn": 0.25}}, "structure": {"cell": {"a": 4.891, "b": 4.713, "c": 10.594, "beta": 92.58}, "sites": [["Ba", "2e", 0.2351, 0.25, 0.2447], ["Pt", "2e", 0.2695, 0.25, 0.633], ["Pt", "2e", 0.8202, 0.25, 0.0034], ["In", "2e", 0.756, 0.25, 0.502], ["Sn", "2e", 0.3058, 0.25, 0.8889]], "relaxed_in": "r²SCAN", "starting_structure": "a calculated one from the Open Quantum Materials Database", "slab": {"atoms": 30, "thickness_A": 14.1, "surface_cell": {"a": 4.89, "b": 10.59, "gamma": 92.6}}}, "ground_state": {"method": "r²SCAN", "program": "dft", "energy_above_hull_meV_per_atom": 0, "magnetic_order": "none"}, "run_times": {"this_property": ["The learned potential PET-OMat, first guess at the structure, which DFT may not use (10 atoms): 13 s on 4 vCPUs (AMD EPYC).", "The learned potential PET-OMat, screening and relaxations of candidate slabs, 4 runs (at most 112 atoms): from 31 s (1 face) to 4.0 min (15 faces) on 16 vCPUs, summing to 6.2 min.", "r²SCAN relaxation in a fixed cell, 5 runs (cell with vacuum): from 30 s (10 atoms, 64 k-points, 4 steps) to 2.2 min (30 atoms, 32 k-points, 6 steps) on 16 vCPUs, summing to 6.3 min.", "r²SCAN single point, 9 runs: from 29 s (20 atoms, 448 k-points) to 1.9 min (30 atoms, 72 k-points, cell with vacuum) on 16 vCPUs, summing to 11 min.", "Together these used 6.2 vCPU-hours.", "These runs were for 5 cuts of its faces together."]}}